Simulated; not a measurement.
{"formula": "C13H15NO4", "space_group": "P-1", "property": "orbital make-up of the electronic states", "method": {"name": "r²SCAN+rVV10, with Löwdin's projections of the states", "program": "our DFT code", "known_error": "In our tests on 61 crystals, our DFT code and VASP agreed within 0.05 eV on a centre and 1 point on a share nine times in ten, but another choice of orbitals often changes a share by 10 to 60% of itself, and typically moves a centre by 0.1 eV, or by 0.3 for an early metal's d and 0.7 for a metal's p."}, "notes": ["Our DFT code projects the states on free atoms' orbitals, made orthogonal by Löwdin's method, and our own script averages over energy, so counts and shares are approximate.", "A shell's centre is the mean energy of the middle 80% of its filled states, over all its element's atoms, and its marks are the means around their 10% and 90% points. Its count includes its share of the bonds, so a formally empty shell has one too.", "What a shell has below the lowest energy that is counted, as in the 2s bands of N, O and F, is left out, so its count can be short.", "Energies are from the valence-band top, and states are counted down to −12 eV. A shell may have gaps between its marks, so its centre is a mean and needn't be a level. Weight in a distant band can pull a mark far out, and the centre too.", "The shares of the highest filled and the lowest empty state are means over any states that are degenerate with them. Those within 0.3 eV can differ, since a flatter band nearby can outweigh that state.", "The rest of the states lies in shells that aren't named, such as most elements' outer s, or in no orbital, as between the atoms.", "The remaining notes are on the crystal's structure and ground state.", "In a crystal of molecules, the gap in r²SCAN+rVV10 was typically 35 to 45% narrower than by G₀W₀ in our tests."], "structure": {"cell": {"a": 7.211, "b": 8.069, "c": 10.235, "alpha": 91.41, "beta": 101.76, "gamma": 95.85}, "sites": [["C", "2i", 0.0662, 0.2772, 0.3645], ["C", "2i", 0.1718, 0.1089, 0.739], ["C", "2i", 0.19, 0.456, 0.1612], ["C", "2i", 0.1894, 0.5308, 0.2853], ["C", "2i", 0.2152, 0.2653, 0.7872], ["C", "2i", 0.2406, 0.7028, 0.3091], ["C", "2i", 0.2452, 0.5542, 0.0625], ["C", "2i", 0.2523, 0.479, 0.933], ["C", "2i", 0.2863, 0.423, 0.7289], ["C", "2i", 0.2918, 0.8002, 0.2079], ["C", "2i", 0.2957, 0.7256, 0.0846], ["C", "2i", 0.3953, 0.0643, 0.1398], ["C", "2i", 0.4072, 0.7739, 0.5266], ["H", "2i", 0.0232, 0.2387, 0.456], ["H", "2i", 0.059, 0.7342, 0.7173], ["H", "2i", 0.1163, 0.0131, 0.7973], ["H", "2i", 0.1471, 0.3245, 0.1401], ["H", "2i", 0.1727, 0.2001, 0.3411], ["H", "2i", 0.1859, 0.0761, 0.6386], ["H", "2i", 0.1878, 0.4541, 0.6387], ["H", "2i", 0.2831, 0.0597, 0.0497], ["H", "2i", 0.3372, 0.7961, 0.005], ["H", "2i", 0.3813, 0.8262, 0.6193], ["H", "2i", 0.4246, 0.4144, 0.7021], ["H", "2i", 0.4276, 0.1918, 0.1811], ["H", "2i", 0.4434, 0.6461, 0.5407], ["H", "2i", 0.4758, 0.1493, 0.5034], ["H", "2i", 0.4758, 0.9784, 0.884], ["O", "2i", 0.1421, 0.4483, 0.3894], ["O", "2i", 0.1968, 0.3101, 0.9152], ["O", "2i", 0.2343, 0.7764, 0.4291], ["O", "2i", 0.335, 0.9651, 0.2398], ["N", "2i", 0.3041, 0.5518, 0.835]], "relaxed_in": "r²SCAN+rVV10", "starting_structure": "a measured one from the Crystallography Open Database"}, "values": {"filled_shells": {"C 2p": {"electrons_per_atom": 2.7, "centre_eV": -5.51, "lower_mark_eV": -9.1, "upper_mark_eV": -1.4}, "H 1s": {"electrons_per_atom": 0.6, "centre_eV": -5.68, "lower_mark_eV": -9.1, "upper_mark_eV": -2.9}, "O 2p": {"electrons_per_atom": 4.2, "centre_eV": -4.95, "lower_mark_eV": -8.8, "upper_mark_eV": -1.2}, "N 2p": {"electrons_per_atom": 3.5, "centre_eV": -3.33, "lower_mark_eV": -7.9, "upper_mark_eV": -1.1}}, "shares_within_0.3_eV_of_the_valence_band_top_percent": {"C 2p": 59, "O 2p": 18, "N 2p": 16, "H 1s": 5, "the rest": 2}, "shares_within_0.3_eV_of_the_conduction_band_bottom_percent": {"C 2p": 71, "N 2p": 17, "H 1s": 4, "O 2p": 3, "the rest": 5}, "shares_of_the_highest_filled_state_percent": {"C 2p": 61, "O 2p": 17, "N 2p": 15, "H 1s": 4, "the rest": 1}, "shares_of_the_lowest_empty_state_percent": {"C 2p": 70, "N 2p": 15, "H 1s": 6, "O 2p": 2, "the rest": 7}}, "ground_state": {"method": "r²SCAN+rVV10", "program": "our DFT code", "energy_above_hull_meV_per_atom": 271, "magnetic_order": "none"}, "notes_on_the_results": {"notes": ["The remaining notes are on the crystal's structure and ground state.", "Its volume ends 6% smaller than in the measured structure from which it began. The calculation leaves out thermal and zero-point expansion."]}, "run_times": {"this_property": ["Our DFT code, r²SCAN+rVV10 single point with density of states (66 atoms, 36 k-points, 336-point k-mesh for the density of states): 2.7 min on 16 vCPUs (Intel Xeon)."]}}